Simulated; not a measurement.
{"formula": "Ba2La(CO3)3F", "space_group": "P2_1/m", "property": "shifts of the vibrations at Γ with pressure", "method": {"name": "harmonic modes at Γ, from force constants by perturbation theory in r²SCAN, in cells with 2% less and more volume, with the shape and atoms relaxed", "program": "The DFT code, with our own scripts for the modes and their slopes", "known_error": "In our tests on 14 insulators without moments, half of 62 measured slopes, all under 10 cm⁻¹ per GPa, were met within 0.4, and nine in ten within 1.1."}, "notes": ["A Grüneisen parameter is −d ln ν/d ln V, and a slope is that times the frequency over the bulk modulus, both at zero pressure and 0 K.", "In our tests, two codes' Grüneisen parameters differed by up to 0.15 for lines above 170 cm⁻¹, and mostly by up to 0.4 for those from 90 to 150, and none under 90 was compared. For a line near 90 cm⁻¹ that pressure softens fast, they were −5.9 and −4.4.", "Polar modes are taken at their transverse frequencies.", "The cell's angles change too, so the axes' changes needn't add up to the volume's.", "The remaining notes are on the crystal's structure and ground state.", "The gap in r²SCAN is typically 20 to 30% too narrow, by our tests."], "structure": {"cell": {"a": 6.656, "b": 5.118, "c": 13.144, "beta": 102.64}, "sites": [["Ba", "2e", 0.2152, 0.25, 0.4251], ["Ba", "2e", 0.2742, 0.25, 0.0835], ["La", "2e", 0.2262, 0.25, 0.7384], ["C", "2e", 0.6681, 0.25, 0.372], ["C", "2e", 0.7459, 0.25, 0.0718], ["C", "2e", 0.7856, 0.25, 0.7734], ["O", "2e", 0.611, 0.25, 0.799], ["O", "2e", 0.8083, 0.25, 0.3171], ["O", "2e", 0.8664, 0.25, 0.0086], ["O", "4f", 0.1221, 0.5338, 0.2375], ["O", "4f", 0.3215, 0.5322, 0.8989], ["O", "4f", 0.4016, 0.5309, 0.6039], ["F", "2e", 0.9814, 0.25, 0.5711]], "relaxed_in": "r²SCAN", "starting_structure": "a calculated one from the Materials Project"}, "values": {"highest_mode_slope_cm-1_per_GPa": 6.4, "highest_mode_gruneisen_parameter": 0.3, "least_gruneisen_parameter_of_modes_from_50_cm-1": -0.04, "modes": [{"frequency_cm-1": 56, "symmetry": "Ag", "allowed_in": "Raman", "gruneisen_parameter": 0.3, "slope_cm-1_per_GPa": 0.2, "kinetic_energy_and_motion": "La 44%, Ba 26%, O 24%"}, {"frequency_cm-1": 61, "symmetry": "Bu", "allowed_in": "infrared", "gruneisen_parameter": 1.1, "slope_cm-1_per_GPa": 0.9, "kinetic_energy_and_motion": "Ba 77%, O 15%"}, {"frequency_cm-1": 67, "symmetry": "Au", "allowed_in": "infrared", "gruneisen_parameter": 2.0, "slope_cm-1_per_GPa": 1.9, "kinetic_energy_and_motion": "Ba 89%"}, {"frequency_cm-1": 68, "symmetry": "Bg", "allowed_in": "Raman", "gruneisen_parameter": 1.9, "slope_cm-1_per_GPa": 1.8, "kinetic_energy_and_motion": "Ba 47%, La 29%, O 19%"}, {"frequency_cm-1": 82, "symmetry": "Ag", "allowed_in": "Raman", "gruneisen_parameter": 1.2, "slope_cm-1_per_GPa": 1.5, "kinetic_energy_and_motion": "Ba 74%, La 17%"}, {"frequency_cm-1": 82, "symmetry": "Bg", "allowed_in": "Raman", "gruneisen_parameter": 2.2, "slope_cm-1_per_GPa": 2.6, "kinetic_energy_and_motion": "Ba 42%, La 32%, O 19%"}, {"frequency_cm-1": 84, "symmetry": "Bg", "allowed_in": "Raman", "gruneisen_parameter": 2.6, "slope_cm-1_per_GPa": 3.2, "kinetic_energy_and_motion": "Ba 92%"}, {"frequency_cm-1": 97, "symmetry": "Au", "allowed_in": "infrared", "gruneisen_parameter": 2.8, "slope_cm-1_per_GPa": 4.0, "kinetic_energy_and_motion": "Ba 43%, La 41%"}, {"frequency_cm-1": 97, "symmetry": "Ag", "allowed_in": "Raman", "gruneisen_parameter": 1.2, "slope_cm-1_per_GPa": 1.7, "kinetic_energy_and_motion": "Ba 79%"}, {"frequency_cm-1": 99, "symmetry": "Bu", "allowed_in": "infrared", "gruneisen_parameter": 1.4, "slope_cm-1_per_GPa": 2.1, "kinetic_energy_and_motion": "Ba 76%"}, {"frequency_cm-1": 108, "symmetry": "Ag", "allowed_in": "Raman", "gruneisen_parameter": 2.1, "slope_cm-1_per_GPa": 3.2, "kinetic_energy_and_motion": "Ba 47%, La 36%"}, {"frequency_cm-1": 111, "symmetry": "Bu", "allowed_in": "infrared", "gruneisen_parameter": 1.6, "slope_cm-1_per_GPa": 2.5, "kinetic_energy_and_motion": "Ba 46%, La 40%"}, {"frequency_cm-1": 115, "symmetry": "Ag", "allowed_in": "Raman", "gruneisen_parameter": 1.3, "slope_cm-1_per_GPa": 2.2, "kinetic_energy_and_motion": "Ba 74%"}, {"frequency_cm-1": 116, "symmetry": "Au", "allowed_in": "infrared", "gruneisen_parameter": 3.5, "slope_cm-1_per_GPa": 5.9, "kinetic_energy_and_motion": "O 86%; turns CO₃ groups"}, {"frequency_cm-1": 119, "symmetry": "Bg", "allowed_in": "Raman", "gruneisen_parameter": 3.2, "slope_cm-1_per_GPa": 5.5, "kinetic_energy_and_motion": "O 82%"}, {"frequency_cm-1": 129, "symmetry": "Ag", "allowed_in": "Raman", "gruneisen_parameter": 1.7, "slope_cm-1_per_GPa": 3.1, "kinetic_energy_and_motion": "Ba 67%, La 20%"}, {"frequency_cm-1": 131, "symmetry": "Au", "allowed_in": "infrared", "gruneisen_parameter": 2.4, "slope_cm-1_per_GPa": 4.5, "kinetic_energy_and_motion": "O 87%; turns CO₃ groups"}, {"frequency_cm-1": 134, "symmetry": "Bu", "allowed_in": "infrared", "gruneisen_parameter": 1.9, "slope_cm-1_per_GPa": 3.7, "kinetic_energy_and_motion": "Ba 52%, La 22%, O 21%"}, {"frequency_cm-1": 141, "symmetry": "Bg", "allowed_in": "Raman", "gruneisen_parameter": 3.1, "slope_cm-1_per_GPa": 6.2, "kinetic_energy_and_motion": "O 93%; turns CO₃ groups"}, {"frequency_cm-1": 146, "symmetry": "Bu", "allowed_in": "infrared", "gruneisen_parameter": 2.1, "slope_cm-1_per_GPa": 4.3, "kinetic_energy_and_motion": "O 67%"}, {"frequency_cm-1": 147, "symmetry": "Au", "allowed_in": "infrared", "gruneisen_parameter": 3.1, "slope_cm-1_per_GPa": 6.6, "kinetic_energy_and_motion": "F 52%, O 39%"}, {"frequency_cm-1": 149, "symmetry": "Ag", "allowed_in": "Raman", "gruneisen_parameter": 2.3, "slope_cm-1_per_GPa": 5.0, "kinetic_energy_and_motion": "O 68%; shifts CO₃ groups"}, {"frequency_cm-1": 152, "symmetry": "Bg", "allowed_in": "Raman", "gruneisen_parameter": 2.5, "slope_cm-1_per_GPa": 5.5, "kinetic_energy_and_motion": "O 77%, F 17%; turns CO₃ groups"}, {"frequency_cm-1": 154, "symmetry": "Au", "allowed_in": "infrared", "gruneisen_parameter": 2.6, "slope_cm-1_per_GPa": 5.8, "kinetic_energy_and_motion": "O 88%; turns CO₃ groups"}, {"frequency_cm-1": 158, "symmetry": "Bg", "allowed_in": "Raman", "gruneisen_parameter": 2.8, "slope_cm-1_per_GPa": 6.2, "kinetic_energy_and_motion": "O 74%; shifts CO₃ groups"}, {"frequency_cm-1": 158, "symmetry": "Ag", "allowed_in": "Raman", "gruneisen_parameter": 2.4, "slope_cm-1_per_GPa": 5.3, "kinetic_energy_and_motion": "O 71%"}, {"frequency_cm-1": 160, "symmetry": "Au", "allowed_in": "infrared", "gruneisen_parameter": 2.1, "slope_cm-1_per_GPa": 4.9, "kinetic_energy_and_motion": "O 68%, La 16%; shifts CO₃ groups"}, {"frequency_cm-1": 166, "symmetry": "Bu", "allowed_in": "infrared", "gruneisen_parameter": 2.2, "slope_cm-1_per_GPa": 5.3, "kinetic_energy_and_motion": "O 63%; shifts CO₃ groups"}, {"frequency_cm-1": 171, "symmetry": "Au", "allowed_in": "infrared", "gruneisen_parameter": 2.4, "slope_cm-1_per_GPa": 5.9, "kinetic_energy_and_motion": "O 76%"}, {"frequency_cm-1": 174, "symmetry": "Bu", "allowed_in": "infrared", "gruneisen_parameter": 2.11, "slope_cm-1_per_GPa": 5.3, "kinetic_energy_and_motion": "O 61%; shifts CO₃ groups"}, {"frequency_cm-1": 177, "symmetry": "Bg", "allowed_in": "Raman", "gruneisen_parameter": 2.25, "slope_cm-1_per_GPa": 5.7, "kinetic_energy_and_motion": "O 60%, F 18%"}, {"frequency_cm-1": 177, "symmetry": "Bu", "allowed_in": "infrared", "gruneisen_parameter": 2.19, "slope_cm-1_per_GPa": 5.5, "kinetic_energy_and_motion": "O 46%, La 19%, F 15%"}, {"frequency_cm-1": 179, "symmetry": "Bg", "allowed_in": "Raman", "gruneisen_parameter": 2.51, "slope_cm-1_per_GPa": 6.4, "kinetic_energy_and_motion": "O 81%"}, {"frequency_cm-1": 183, "symmetry": "Ag", "allowed_in": "Raman", "gruneisen_parameter": 1.77, "slope_cm-1_per_GPa": 4.7, "kinetic_energy_and_motion": "O 75%; shifts CO₃ groups"}, {"frequency_cm-1": 186, "symmetry": "Ag", "allowed_in": "Raman", "gruneisen_parameter": 1.98, "slope_cm-1_per_GPa": 5.3, "kinetic_energy_and_motion": "O 56%, F 15%; shifts CO₃ groups"}, {"frequency_cm-1": 189, "symmetry": "Au", "allowed_in": "infrared", "gruneisen_parameter": 2.91, "slope_cm-1_per_GPa": 7.9, "kinetic_energy_and_motion": "O 92%; turns CO₃ groups"}, {"frequency_cm-1": 198, "symmetry": "Bg", "allowed_in": "Raman", "gruneisen_parameter": 2.75, "slope_cm-1_per_GPa": 7.8, "kinetic_energy_and_motion": "O 85%; turns CO₃ groups"}, {"frequency_cm-1": 201, "symmetry": "Bu", "allowed_in": "infrared", "gruneisen_parameter": 1.64, "slope_cm-1_per_GPa": 4.7, "kinetic_energy_and_motion": "O 55%, La 29%"}, {"frequency_cm-1": 201, "symmetry": "Ag", "allowed_in": "Raman", "gruneisen_parameter": 1.71, "slope_cm-1_per_GPa": 4.9, "kinetic_energy_and_motion": "O 71%; shifts CO₃ groups"}, {"frequency_cm-1": 205, "symmetry": "Au", "allowed_in": "infrared", "gruneisen_parameter": 1.69, "slope_cm-1_per_GPa": 5.0, "kinetic_energy_and_motion": "O 80%; turns CO₃ groups"}, {"frequency_cm-1": 210, "symmetry": "Bu", "allowed_in": "infrared", "gruneisen_parameter": 1.74, "slope_cm-1_per_GPa": 5.2, "kinetic_energy_and_motion": "O 74%; shifts CO₃ groups"}, {"frequency_cm-1": 212, "symmetry": "Bg", "allowed_in": "Raman", "gruneisen_parameter": 2.18, "slope_cm-1_per_GPa": 6.6, "kinetic_energy_and_motion": "O 90%; turns CO₃ groups"}, {"frequency_cm-1": 212, "symmetry": "Au", "allowed_in": "infrared", "gruneisen_parameter": 2.25, "slope_cm-1_per_GPa": 6.8, "kinetic_energy_and_motion": "O 93%; turns CO₃ groups"}, {"frequency_cm-1": 215, "symmetry": "Ag", "allowed_in": "Raman", "gruneisen_parameter": 2.12, "slope_cm-1_per_GPa": 6.5, "kinetic_energy_and_motion": "O 72%; shifts CO₃ groups"}, {"frequency_cm-1": 217, "symmetry": "Au", "allowed_in": "infrared", "gruneisen_parameter": 1.85, "slope_cm-1_per_GPa": 5.8, "kinetic_energy_and_motion": "O 94%; turns CO₃ groups"}, {"frequency_cm-1": 220, "symmetry": "Ag", "allowed_in": "Raman", "gruneisen_parameter": 1.16, "slope_cm-1_per_GPa": 3.7, "kinetic_energy_and_motion": "F 50%, O 43%"}, {"frequency_cm-1": 222, "symmetry": "Bg", "allowed_in": "Raman", "gruneisen_parameter": 1.38, "slope_cm-1_per_GPa": 4.4, "kinetic_energy_and_motion": "O 61%, F 36%"}, {"frequency_cm-1": 231, "symmetry": "Bu", "allowed_in": "infrared", "gruneisen_parameter": 1.78, "slope_cm-1_per_GPa": 5.9, "kinetic_energy_and_motion": "O 81%; turns CO₃ groups"}, {"frequency_cm-1": 241, "symmetry": "Bu", "allowed_in": "infrared", "gruneisen_parameter": 1.68, "slope_cm-1_per_GPa": 5.8, "kinetic_energy_and_motion": "O 62%; shifts CO₃ groups"}, {"frequency_cm-1": 248, "symmetry": "Ag", "allowed_in": "Raman", "gruneisen_parameter": 1.28, "slope_cm-1_per_GPa": 4.6, "kinetic_energy_and_motion": "O 67%, F 18%"}, {"frequency_cm-1": 254, "symmetry": "Bg", "allowed_in": "Raman", "gruneisen_parameter": 1.88, "slope_cm-1_per_GPa": 6.8, "kinetic_energy_and_motion": "O 98%; turns CO₃ groups"}, {"frequency_cm-1": 268, "symmetry": "Bu", "allowed_in": "infrared", "gruneisen_parameter": 1.22, "slope_cm-1_per_GPa": 4.7, "kinetic_energy_and_motion": "O 56%, F 33%"}, {"frequency_cm-1": 270, "symmetry": "Ag", "allowed_in": "Raman", "gruneisen_parameter": 2.06, "slope_cm-1_per_GPa": 8.0, "kinetic_energy_and_motion": "O 89%; turns CO₃ groups"}, {"frequency_cm-1": 282, "symmetry": "Bu", "allowed_in": "infrared", "gruneisen_parameter": 1.54, "slope_cm-1_per_GPa": 6.2, "kinetic_energy_and_motion": "O 76%, F 21%; turns CO₃ groups"}, {"frequency_cm-1": 287, "symmetry": "Ag", "allowed_in": "Raman", "gruneisen_parameter": 1.47, "slope_cm-1_per_GPa": 6.0, "kinetic_energy_and_motion": "O 72%, F 18%"}, {"frequency_cm-1": 302, "symmetry": "Bu", "allowed_in": "infrared", "gruneisen_parameter": 0.96, "slope_cm-1_per_GPa": 4.2, "kinetic_energy_and_motion": "F 58%, O 31%; stretches La–F"}, {"frequency_cm-1": 306, "symmetry": "Ag", "allowed_in": "Raman", "gruneisen_parameter": 0.79, "slope_cm-1_per_GPa": 3.5, "kinetic_energy_and_motion": "F 54%, La 21%, O 19%; stretches La–F"}, {"frequency_cm-1": 678, "symmetry": "Bg", "allowed_in": "Raman", "gruneisen_parameter": 0.19, "slope_cm-1_per_GPa": 1.9, "kinetic_energy_and_motion": "O 92%; bends CO₃ groups"}, {"frequency_cm-1": 678, "symmetry": "Au", "allowed_in": "infrared", "gruneisen_parameter": 0.2, "slope_cm-1_per_GPa": 1.9, "kinetic_energy_and_motion": "O 92%; bends CO₃ groups"}, {"frequency_cm-1": 681, "symmetry": "Ag", "allowed_in": "Raman", "gruneisen_parameter": 0.18, "slope_cm-1_per_GPa": 1.8, "kinetic_energy_and_motion": "O 91%; bends CO₃ groups"}, {"frequency_cm-1": 685, "symmetry": "Bu", "allowed_in": "infrared", "gruneisen_parameter": 0.2, "slope_cm-1_per_GPa": 1.9, "kinetic_energy_and_motion": "O 92%; bends CO₃ groups"}, {"frequency_cm-1": 696, "symmetry": "Au", "allowed_in": "infrared", "gruneisen_parameter": 0.17, "slope_cm-1_per_GPa": 1.7, "kinetic_energy_and_motion": "O 92%; bends CO₃ groups"}, {"frequency_cm-1": 696, "symmetry": "Bg", "allowed_in": "Raman", "gruneisen_parameter": 0.19, "slope_cm-1_per_GPa": 1.9, "kinetic_energy_and_motion": "O 92%; bends CO₃ groups"}, {"frequency_cm-1": 697, "symmetry": "Ag", "allowed_in": "Raman", "gruneisen_parameter": 0.19, "slope_cm-1_per_GPa": 1.9, "kinetic_energy_and_motion": "O 93%; bends CO₃ groups"}, {"frequency_cm-1": 699, "symmetry": "Bu", "allowed_in": "infrared", "gruneisen_parameter": 0.19, "slope_cm-1_per_GPa": 1.9, "kinetic_energy_and_motion": "O 92%; bends CO₃ groups"}, {"frequency_cm-1": 709, "symmetry": "Au", "allowed_in": "infrared", "gruneisen_parameter": 0.21, "slope_cm-1_per_GPa": 2.1, "kinetic_energy_and_motion": "O 92%; bends CO₃ groups"}, {"frequency_cm-1": 710, "symmetry": "Bg", "allowed_in": "Raman", "gruneisen_parameter": 0.21, "slope_cm-1_per_GPa": 2.2, "kinetic_energy_and_motion": "O 92%; bends CO₃ groups"}, {"frequency_cm-1": 724, "symmetry": "Ag", "allowed_in": "Raman", "gruneisen_parameter": 0.25, "slope_cm-1_per_GPa": 2.6, "kinetic_energy_and_motion": "O 91%; bends CO₃ groups"}, {"frequency_cm-1": 726, "symmetry": "Bu", "allowed_in": "infrared", "gruneisen_parameter": 0.26, "slope_cm-1_per_GPa": 2.7, "kinetic_energy_and_motion": "O 92%; bends CO₃ groups"}, {"frequency_cm-1": 855, "symmetry": "Bu", "allowed_in": "infrared", "gruneisen_parameter": -0.04, "slope_cm-1_per_GPa": -0.5, "kinetic_energy_and_motion": "C 79%, O 21%; bends CO₃ groups"}, {"frequency_cm-1": 857, "symmetry": "Ag", "allowed_in": "Raman", "gruneisen_parameter": -0.04, "slope_cm-1_per_GPa": -0.5, "kinetic_energy_and_motion": "C 78%, O 22%; bends CO₃ groups"}, {"frequency_cm-1": 859, "symmetry": "Bu", "allowed_in": "infrared", "gruneisen_parameter": -0.03, "slope_cm-1_per_GPa": -0.4, "kinetic_energy_and_motion": "C 78%, O 22%; bends CO₃ groups"}, {"frequency_cm-1": 861, "symmetry": "Ag", "allowed_in": "Raman", "gruneisen_parameter": -0.02, "slope_cm-1_per_GPa": -0.3, "kinetic_energy_and_motion": "C 78%, O 22%; bends CO₃ groups"}, {"frequency_cm-1": 867, "symmetry": "Ag", "allowed_in": "Raman", "gruneisen_parameter": -0.01, "slope_cm-1_per_GPa": -0.2, "kinetic_energy_and_motion": "C 78%, O 22%; bends CO₃ groups"}, {"frequency_cm-1": 867, "symmetry": "Bu", "allowed_in": "infrared", "gruneisen_parameter": -0.01, "slope_cm-1_per_GPa": -0.1, "kinetic_energy_and_motion": "C 79%, O 21%; bends CO₃ groups"}, {"frequency_cm-1": 1080, "symmetry": "Bu", "allowed_in": "infrared", "gruneisen_parameter": 0.17, "slope_cm-1_per_GPa": 2.7, "kinetic_energy_and_motion": "O 100%; stretches C–O symmetrically"}, {"frequency_cm-1": 1081, "symmetry": "Ag", "allowed_in": "Raman", "gruneisen_parameter": 0.17, "slope_cm-1_per_GPa": 2.7, "kinetic_energy_and_motion": "O 100%; stretches C–O symmetrically"}, {"frequency_cm-1": 1090, "symmetry": "Ag", "allowed_in": "Raman", "gruneisen_parameter": 0.23, "slope_cm-1_per_GPa": 3.5, "kinetic_energy_and_motion": "O 100%; stretches C–O symmetrically"}, {"frequency_cm-1": 1091, "symmetry": "Bu", "allowed_in": "infrared", "gruneisen_parameter": 0.23, "slope_cm-1_per_GPa": 3.5, "kinetic_energy_and_motion": "O 100%; stretches C–O symmetrically"}, {"frequency_cm-1": 1095, "symmetry": "Bu", "allowed_in": "infrared", "gruneisen_parameter": 0.23, "slope_cm-1_per_GPa": 3.6, "kinetic_energy_and_motion": "O 100%; stretches C–O symmetrically"}, {"frequency_cm-1": 1096, "symmetry": "Ag", "allowed_in": "Raman", "gruneisen_parameter": 0.24, "slope_cm-1_per_GPa": 3.7, "kinetic_energy_and_motion": "O 100%; stretches C–O symmetrically"}, {"frequency_cm-1": 1377, "symmetry": "Au", "allowed_in": "infrared", "gruneisen_parameter": 0.18, "slope_cm-1_per_GPa": 3.5, "kinetic_energy_and_motion": "C 74%, O 26%; stretches C–O antisymmetrically"}, {"frequency_cm-1": 1394, "symmetry": "Bg", "allowed_in": "Raman", "gruneisen_parameter": 0.19, "slope_cm-1_per_GPa": 3.9, "kinetic_energy_and_motion": "C 74%, O 26%; stretches C–O antisymmetrically"}, {"frequency_cm-1": 1425, "symmetry": "Bu", "allowed_in": "infrared", "gruneisen_parameter": 0.2, "slope_cm-1_per_GPa": 4.1, "kinetic_energy_and_motion": "C 73%, O 27%; stretches C–O antisymmetrically"}, {"frequency_cm-1": 1425, "symmetry": "Au", "allowed_in": "infrared", "gruneisen_parameter": 0.24, "slope_cm-1_per_GPa": 4.8, "kinetic_energy_and_motion": "C 73%, O 27%; stretches C–O antisymmetrically"}, {"frequency_cm-1": 1426, "symmetry": "Bg", "allowed_in": "Raman", "gruneisen_parameter": 0.24, "slope_cm-1_per_GPa": 4.8, "kinetic_energy_and_motion": "C 73%, O 27%; stretches C–O antisymmetrically"}, {"frequency_cm-1": 1443, "symmetry": "Ag", "allowed_in": "Raman", "gruneisen_parameter": 0.18, "slope_cm-1_per_GPa": 3.8, "kinetic_energy_and_motion": "C 72%, O 28%; stretches C–O antisymmetrically"}, {"frequency_cm-1": 1474, "symmetry": "Bu", "allowed_in": "infrared", "gruneisen_parameter": 0.23, "slope_cm-1_per_GPa": 4.9, "kinetic_energy_and_motion": "C 73%, O 27%; stretches C–O antisymmetrically"}, {"frequency_cm-1": 1475, "symmetry": "Ag", "allowed_in": "Raman", "gruneisen_parameter": 0.23, "slope_cm-1_per_GPa": 4.9, "kinetic_energy_and_motion": "C 73%, O 27%; stretches C–O antisymmetrically"}, {"frequency_cm-1": 1477, "symmetry": "Au", "allowed_in": "infrared", "gruneisen_parameter": 0.21, "slope_cm-1_per_GPa": 4.5, "kinetic_energy_and_motion": "C 74%, O 26%; stretches C–O antisymmetrically"}, {"frequency_cm-1": 1490, "symmetry": "Bg", "allowed_in": "Raman", "gruneisen_parameter": 0.21, "slope_cm-1_per_GPa": 4.5, "kinetic_energy_and_motion": "C 73%, O 27%; stretches C–O antisymmetrically"}, {"frequency_cm-1": 1496, "symmetry": "Bu", "allowed_in": "infrared", "gruneisen_parameter": 0.27, "slope_cm-1_per_GPa": 5.7, "kinetic_energy_and_motion": "C 72%, O 28%; stretches C–O antisymmetrically"}, {"frequency_cm-1": 1506, "symmetry": "Ag", "allowed_in": "Raman", "gruneisen_parameter": 0.3, "slope_cm-1_per_GPa": 6.4, "kinetic_energy_and_motion": "C 72%, O 28%; stretches C–O antisymmetrically"}], "bulk_modulus_GPa": 70, "percent_change_of_axes_for_1_percent_of_volume": {"a": 0.3, "b": 0.27, "c": 0.39}}, "ground_state": {"method": "r²SCAN", "program": "dft", "energy_above_hull_meV_per_atom": 0, "magnetic_order": "none"}, "notes_on_the_results": {"notes": ["A separate calculation of its harmonic spectrum, by frozen waves, found no imaginary mode at its own wavevectors."]}, "run_times": {"this_property": ["r²SCAN relaxation in a fixed cell, 7 runs (32 atoms, 100 k-points): from 26 s (3 steps) to 57 s (7 steps) on 16 vCPUs (AMD EPYC), summing to 4.5 min.", "r²SCAN DFPT Γ-point phonons with their ground state, 3 runs (32 atoms, 24 k-points): 45 to 61 s each on 16 vCPUs (AMD EPYC), summing to 2.6 min.", "Together these used 1.9 vCPU-hours."]}}